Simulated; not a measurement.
{"formula": "SrZn2AsN", "space_group": "Cmcm", "property": "infrared spectrum", "method": {"name": "r²SCAN, from the harmonic vibrations at Γ and the Born charges", "program": "dft", "known_error": "In our tests of r²SCAN on 200 measured infrared and Raman lines of 41 crystals, half of the frequencies were within 1.6% and nine in ten within 7%, soft ones worst, but no intensity was compared with a measurement."}, "notes": ["By symmetry, the optical modes are 4Ag + 3B1g + B2g + 4B3g, seen in Raman spectra alone; 5B1u + 5B2u + 3B3u, seen in infrared spectra alone; and 2Au, seen in neither.", "Only a few kinds of bond are examined in naming a mode's motion, so it may also stretch others.", "The lines are at their harmonic, transverse frequencies. Stability away from Γ wasn't calculated. Intensities are areas, averaged over directions and for a mole of the formula as it's written. A relative one has the largest as 100, and is null where symmetry forbids the line. Brackets give the direction of the field that is absorbed. Only the main shares of the kinetic energy are given."], "caution": "Some of these results are doubtful; see the notes after them.", "structure": {"cell": {"a": 3.914, "b": 12.278, "c": 7.298}, "sites": [["Sr", "4c", 0, 0.4609, 0.25], ["Zn", "8f", 0, 0.1503, 0.0591], ["As", "4c", 0, 0.7319, 0.25], ["N", "4a", 0, 0, 0]], "relaxed_in": "r²SCAN", "starting_structure": "a calculated one from the Alexandria database"}, "values": {"infrared_active_lines": 13, "strongest_line_cm-1": null}, "ground_state": {"method": "r²SCAN", "program": "dft", "energy_above_hull_meV_per_atom": 48, "magnetic_order": "none"}, "notes_on_the_results": {"notes": ["In r²SCAN the gap is only 0.29 eV, under the 0.3 eV that we ask of an infrared spectrum. So the spectrum's numbers are only as calculated, and none but the number of lines counts as a value.", "The Born charges, as means over directions and each element's atoms, are 2.63 for Sr, 2.48 for Zn, −4.08 for As and −3.50 for N. A line's dipole needn't follow from the mean Born charges, since their principal values run from −5.33 to −2.25 for As and from −5.51 to −2.42 for N.", "The remaining notes are on the crystal's structure and ground state.", "In r²SCAN, a gap as narrow as this crystal's is often half the real one, or less."]}, "run_times": {"this_property": ["r²SCAN DFPT Γ-point phonons, permittivity and Born charges with their ground state (10 atoms, 240 k-points, further k-points of its own for the field's response): 2.2 min on 16 vCPUs (Intel Xeon)."]}}